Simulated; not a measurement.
{"formula": "Hf4ZrC5", "space_group": "I4/m", "property": "relaxed structure and formation energy", "method": {"name": "r²SCAN", "program": "dft", "known_error": "On alloys and other crystals with few anions or none in our tests, it missed measured formation enthalpies by 0.05 eV per atom and volumes by 1.5% on average. Its competing phases and elements may have used one too. Put on one zero, their energies agreed within 0.13 meV per atom in nine of ten, but about one magnetic run in fifty ended in another state."}, "notes": ["A learned potential took the relaxation's first steps, and DFT finished it. No distortion of lower symmetry was looked for, except any that an order of spins or orbitals brings, so the crystal may be unstable against one.", "The values with spin–orbit coupling rest on a further run, with no atom moved. All the others leave it out.", "The hull is built from a list of measured and predicted phases of these elements, in the same method. Most of those were relaxed by a learned potential and then loosely by DFT, which in a few left the potential's cell as it was.", "In our tests the cohesive energies of 22 transition metals missed by 0.4 eV per atom on average, and a compound carries its elements' errors in proportion.", "The states at the Fermi level are averaged over about 0.1 eV.", "A label such as C1 counts that element's sites, in the structure's order.", "The formation energy is relative to hcp Hf, ω-Zr (lower in r²SCAN than its usual form) and graphite.", "Our list of phases has no other structure of this formula, so none was compared."], "values": {"formation_energy_eV_per_atom": -1.066, "energy_above_hull_meV_per_atom": 3, "cohesive_energy_eV_per_atom": 7.99, "band_gap_eV": 0.0, "states_at_fermi_level_per_eV_per_atom": 0.12, "unenhanced_sommerfeld_coefficient_mJ_per_K2_per_mol_of_atoms": 0.28, "density_g_per_cm3": 11.4, "volume_Å3_per_atom": 12.61, "magnetic_order": "none", "formation_energy_with_spin_orbit_eV_per_atom": -1.067, "band_gap_with_spin_orbit_eV": 0.0, "states_at_fermi_level_with_spin_orbit_per_eV_per_atom": 0.12, "dimensions_of_bonding": 3, "is_polar": false, "nearest_neighbours_Å": {"Hf–C": 2.31, "Zr–C": 2.33}, "neighbours": {"Hf": "6 C (1 at 2.31 and 5 at 2.33 Å), 3 Zr at 3.29 Å and 9 Hf at 3.29 Å [HfC₆ octahedron]", "Zr": "6 C (2 at 2.33 and 4 at 2.34 Å) and 12 Hf at 3.29 Å [ZrC₆ octahedron]", "C1": "2 Zr at 2.33 Å and 4 Hf at 2.33 Å", "C2": "5 Hf (1 at 2.31 and 4 at 2.33 Å) and 1 Zr at 2.34 Å"}, "lowest_mixture_of_other_formulas": [{"formula": "HfC", "space_group": "Fm-3m", "share_of_atoms": 0.8, "formation_energy_eV_per_atom": -1.086, "structure_is_from": "the Materials Project"}, {"formula": "ZrC", "space_group": "Fm-3m", "share_of_atoms": 0.2, "formation_energy_eV_per_atom": -1.003, "structure_is_from": "the Materials Project"}], "energy_above_that_mixture_meV_per_atom": 3}, "structure": {"cell": {"a": 7.36, "c": 4.654}, "sites": [["Hf", "8h", 0.1998, 0.3997, 0], ["Zr", "2a", 0, 0, 0], ["C", "2b", 0, 0, 0.5], ["C", "8h", 0.1007, 0.6982, 0]], "relaxed_in": "r²SCAN", "before_relaxation": {"source": "a calculated one from the Alexandria database", "space_group": "I4/m", "cell": {"a": 7.375, "c": 4.663}, "sites": [["Hf", "8h", 0.1998, 0.3997, 0], ["Zr", "2a", 0, 0, 0], ["C", "2b", 0, 0, 0.5], ["C", "8h", 0.1009, 0.6979, 0]]}}, "notes_on_the_results": {"notes": ["The relaxed crystal is itself among the listed phases, one from Alexandria.", "No lower state came from starting with parallel spins.", "Its electrons could fill whole bands, but these overlap the next by at least 1.43 eV."]}, "run_times": {"relaxation_and_ground_state": ["The learned potential PET-MAD, first guess at the structure, which DFT may not use (10 atoms): 11 s on 4 vCPUs (Intel Xeon).", "r²SCAN single point, 5 runs (10 atoms): from 8 s (256 k-points, spin-polarised, light settings) to 14 s (768 k-points) on 4 vCPUs, summing to 52 s.", "r²SCAN relaxation (10 atoms, 320 k-points, 4 steps): 11 s on 4 vCPUs (AMD EPYC 9R45).", "r²SCAN relaxation (10 atoms, 768 k-points, 4 steps): 8 s on 16 vCPUs (AMD EPYC).", "r²SCAN single point with band energies (10 atoms, 360 k-points, bands at 282 k-points): 19 s on 4 vCPUs (AMD EPYC).", "r²SCAN single point with density of states (10 atoms, 192 k-points, 1,536-point k-mesh for the density of states): 18 s on 4 vCPUs (Intel Xeon 6975P-C).", "r²SCAN+SOC single point with density of states (10 atoms, 192 k-points, 1,536-point k-mesh for the density of states): 2.8 min on 4 vCPUs (Intel Xeon Platinum 8175M).", "Together these used 21 vCPU-minutes."]}}